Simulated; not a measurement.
{"formula": "PdCr3S6", "space_group": "R-3", "property": "magnetic moments under pressure", "method": {"name": "r²SCAN, from cells of slightly less and more volume with the shape and atoms relaxed, at 0 K", "program": "dft", "known_error": "In our tests of r²SCAN on three strongly magnetic metals, the net moment's fall with pressure was within 12% of the measured one in two of them, but three times too small in YFe₂, and in 29 crystals whose d ln m/d ln V was 1 or more, another meta-GGA found no magnetic order in half, and typically differed by a factor of two in the rest."}, "notes": ["The remaining notes are on the crystal's structure and ground state.", "Without a U, r²SCAN can turn an insulating sulfide or selenide with moments into a metal, as r²SCAN did GaV₄S₈ in our tests, though most such metals had no gap in HSE06 either.", "r²SCAN can give a metal moments that are too large, or that the real one lacks, and can choose the wrong order."], "caution": "Some of these results are doubtful; see the notes after them.", "values": {"log_moment_slope_with_log_volume": 0.54, "hydrostatic_bulk_modulus_GPa": 72.2}, "structure": {"cell": {"a": 5.947, "c": 17.275}, "sites": [["Pd", "3a", 0, 0, 0], ["Cr", "3b", 0, 0, 0.5], ["Cr", "6c", 0, 0, 0.1763], ["S", "18f", 0.0091, 0.3498, 0.7562]], "relaxed_in": "r²SCAN", "starting_structure": "a calculated one from the Alexandria database"}, "ground_state": {"method": "r²SCAN", "program": "dft", "energy_above_hull_meV_per_atom": 73, "magnetic_order": "ferrimagnetic", "kind_of_order_is_decided_in_this_method": false}, "notes_on_the_results": {"notes": ["With 2% less and more volume (steps of 0.02 in ln V), and the shape and atoms relaxed, in the same magnetic order, the pressure changes by +1.50 and −1.38 GPa, which is a bulk modulus of 72.2 GPa. Each 1% of volume changes a by 0.32% and c by 0.37%.", "The integral of the spin density's size, which is 0.99 μB per atom, changes by −1.08% when squeezed and by +1.08% when stretched, so d ln m/d ln V is 0.54. The net moment changes by +0.017 and −0.020 μB per formula unit.", "In this method a strain lowers the structure's energy, so it is mechanically unstable, and these results are for it with its symmetry kept.", "The remaining notes are on the crystal's structure and ground state.", "The magnetic order is undecided, since the lowest states are too close to rank with confidence."]}, "run_times": {"this_property": ["r²SCAN relaxation in a fixed cell, 5 runs (10 atoms, 648 k-points, spin-polarised): from 17 s (1 step) to 37 s (4 steps) on 16 vCPUs (AMD EPYC), summing to 2.1 min."]}}